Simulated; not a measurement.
{"formula": "Ce3Pt5Si", "space_group": "Imma", "property": "orbital make-up of the electronic states", "method": {"name": "r²SCAN, with Löwdin's projections of the states", "program": "our DFT code", "known_error": "In our tests on 61 crystals, our DFT code and VASP agreed within 0.05 eV on a centre and 1 point on a share nine times in ten, but another choice of orbitals often changes a share by 10 to 60% of itself, and typically moves a centre by 0.1 eV, or by 0.3 for an early metal's d and 0.7 for a metal's p."}, "notes": ["Our DFT code projects the states on free atoms' orbitals, made orthogonal by Löwdin's method, and our own script averages over energy, so counts and shares are approximate.", "A shell's centre is the mean energy of the middle 80% of its filled states, over all its element's atoms, and its marks are the means around their 10% and 90% points. Its count includes its share of the bonds, so a formally empty shell has one too.", "Energies are from the Fermi level, and states are counted down to −12 eV, or −17 for Ce 5d and Si 3p. A shell may have gaps between its marks, so its centre is a mean and needn't be a level. Weight in a distant band can pull a mark far out, and the centre too.", "Densities of states are of both spins, and are converged to about 5%, except beside narrow peaks and in dips. Those at the Fermi level are averaged over about 0.1 eV, so beside a steep edge they take in its tail.", "The rest of the states lies in shells that aren't named, such as most elements' outer s, or in no orbital, as between the atoms. Most metals' empty p shells aren't projected on, so their neighbours' counts and shares take in part of that weight.", "The d shell of Ce is wide enough to take in part of the neighbours' states, so its weight in the filled states and at the Fermi level can be too high.", "These states are calculated without spin–orbit coupling, which would split Ce 4f and Pt 5d.", "The remaining notes are on the crystal's structure and ground state.", "r²SCAN leaves the 4f electron of trivalent Ce at the Fermi level, which can make an insulator a metal. A partly filled 4f shell has several states in r²SCAN, and a calculation can end in one that is up to 0.1 eV per atom above the lowest.", "r²SCAN can give a metal moments that are too large, or that the real one lacks, and can choose the wrong order."], "caution": "The crystal's structure or ground state is in some doubt; see the notes after the results.", "structure": {"cell": {"a": 7.328, "b": 13.021, "c": 7.553}, "sites": [["Ce", "4e", 0, 0.25, 0.6287], ["Ce", "8h", 0, 0.0494, 0.2771], ["Pt", "4c", 0.25, 0.25, 0.25], ["Pt", "16j", 0.2018, 0.1059, 0.9369], ["Si", "4e", 0, 0.25, 0.0323]], "relaxed_in": "r²SCAN", "starting_structure": "a calculated one from the Materials Project"}, "values": {"filled_shells": {"Ce 5d": {"electrons_per_atom": 2.3, "centre_eV": -2.98, "lower_mark_eV": -5.6, "upper_mark_eV": -0.4}, "Ce 4f": {"electrons_per_atom": 1.1, "centre_eV": -0.6, "lower_mark_eV": -3.1, "upper_mark_eV": 0.0}, "Pt 5d": {"electrons_per_atom": 8.9, "centre_eV": -3.45, "lower_mark_eV": -5.0, "upper_mark_eV": -1.8}, "Si 3p": {"electrons_per_atom": 2.8, "centre_eV": -4.36, "lower_mark_eV": -6.5, "upper_mark_eV": -0.6}}, "states_at_the_fermi_level_per_eV_per_atom": 1.07, "mean_states_per_eV_per_atom_in_ranges_from_the_fermi_level": {"−1.5 to 0 eV": 0.65, "−0.3 to 0 eV": 1.15, "0 to 0.3 eV": 0.81, "0 to 1.5 eV": 2.59}, "shares_at_the_fermi_level_percent": {"Ce 4f": 63, "Ce 5d": 16, "Pt 5d": 10, "Si 3p": 3, "the rest": 9}, "states_at_the_fermi_level_per_eV_per_atom_of_its_element": {"Ce 5d": 0.52, "Ce 4f": 2.02, "Pt 5d": 0.19, "Si 3p": 0.29}}, "ground_state": {"method": "r²SCAN", "program": "our DFT code", "energy_above_hull_meV_per_atom": 3, "magnetic_order": "ferromagnetic", "kind_of_order_is_decided_in_this_method": false}, "notes_on_the_results": {"notes": ["Within 1.5 eV of the Fermi level the density of states, per eV and atom and averaged over about 0.1 eV, is highest (6.44) at +1.35 eV. Within 1.5 eV of the Fermi level it is lowest (0.42) at −0.70 eV.", "The remaining notes are on the crystal's structure and ground state.", "The magnetic order is undecided, since the lowest states are too close to rank with confidence."]}, "run_times": {"this_property": ["Our DFT code, r²SCAN single point with density of states, with its SCF unconverged (36 atoms, 100 k-points, 448-point k-mesh for the density of states, spin-polarised): 17 min on 16 vCPUs (AMD EPYC).", "Our DFT code, r²SCAN single point with density of states (36 atoms, 100 k-points, 448-point k-mesh for the density of states, spin-polarised): 34 min on 32 vCPUs (AMD EPYC).", "Together these used 23 vCPU-hours."]}}